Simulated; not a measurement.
{"formula": "SrCu3Ga2", "space_group": "Cmcm", "property": "Bader charges", "method": {"name": "r²SCAN, with Bader's analysis of the density", "program": "our DFT code", "known_error": "In our tests on over 100 crystals, our DFT code's and VASP's mean charges of an element differed by 0.01 e in the median, and by about 0.3 e at most, in perchlorates, where our DFT code's match a calculation with all the electrons."}, "notes": ["Sites are numbered by element in the order of the structure's list, and are given only where an element's atoms differ by 0.05 e or more.", "A Bader charge is not an oxidation state: in a salt it's usually smaller, and in an alloy it also counts how the atoms share the space.", "Our own script averages the atoms' charges, and gives any maximum of the density on a bond between two like atoms of a non-metal or metalloid to those atoms.", "Electrons between the atoms, as in an electride, count as an atom's unless the density has a maximum there."], "structure": {"cell": {"a": 10.036, "b": 8.065, "c": 5.205}, "sites": [["Sr", "4c", 0, 0.1802, 0.25], ["Cu", "4c", 0, 0.575, 0.25], ["Cu", "8g", 0.1931, 0.7708, 0.25], ["Ga", "8e", 0.2923, 0, 0]], "relaxed_in": "r²SCAN", "starting_structure": "a calculated one from the Alexandria database"}, "values": {"mean_charges_e": {"Sr": 1.37, "Cu": -0.4, "Ga": -0.08}, "charges_of_unlike_sites_e": {"Cu1": -0.37, "Cu2": -0.42}, "mean_basin_volumes_Å3": {"Sr": 19.6, "Cu": 17.3, "Ga": 17.0}}, "ground_state": {"method": "r²SCAN", "program": "our DFT code", "energy_above_hull_meV_per_atom": 43, "magnetic_order": "none"}, "run_times": {"this_property": ["Our DFT code, r²SCAN single point with Bader charges (12 atoms, 448 k-points): 14 s on 16 vCPUs (AMD EPYC)."]}}